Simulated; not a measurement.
{"formula": "Cs2Sc7CCl18", "space_group": "R-3", "property": "relaxed structure and formation energy", "method": {"name": "r²SCAN+rVV10", "program": "dft", "known_error": "On compounds with a large volume per atom in our tests, it missed measured formation enthalpies by 0.06 eV per atom and volumes by 1.7% on average. Its competing phases and elements may have used any of our builds. Put on one zero, their energies agreed within 0.13 meV per atom in nine of ten, but about one magnetic run in fifty ended in another state."}, "notes": ["A learned potential took the relaxation's first steps, and DFT finished it. No distortion of lower symmetry was looked for, except any that an order of spins or orbitals brings, so the crystal may be unstable against one.", "The hull is built from a list of measured and predicted phases of these elements, in the same method. Most of those were relaxed by a learned potential and then loosely by DFT, which in a few left the potential's cell as it was.", "In our tests the cohesive energies of 22 transition metals missed by 0.4 eV per atom on average, and a compound carries its elements' errors in proportion.", "The states at the Fermi level are averaged over about 0.1 eV.", "A label such as Sc1 counts that element's sites, in the structure's order.", "Our list of phases has no other structure of this formula, so none was compared.", "Without a U, r²SCAN+rVV10 can turn an insulating oxide or halide with moments into a metal.", "r²SCAN+rVV10 can give a metal moments that are too large, or that the real one lacks, and can choose the wrong order."], "caution": "Some of these results are doubtful; see the notes after them.", "values": {"formation_energy_eV_per_atom": -2.407, "energy_above_hull_meV_per_atom": 0, "cohesive_energy_eV_per_atom": 4.64, "band_gap_eV": 0.0, "states_at_fermi_level_per_eV_per_atom": 0.4, "unenhanced_sommerfeld_coefficient_mJ_per_K2_per_mol_of_atoms": 0.94, "density_g_per_cm3": 3.02, "volume_Å3_per_atom": 24.17, "magnetic_order": "ferromagnetic", "kind_of_order_is_decided_in_this_method": false, "net_moment_μB_per_formula_unit": 1.0, "dimensions_of_bonding": 3, "is_polar": false, "nearest_neighbours_Å": {"Sc–C": 2.37, "Sc–Cl": 2.48, "Cs–Cl": 3.57}, "neighbours": {"Cs": "12 Cl (6 at 3.57, 3 at 3.59 and 3 at 3.67 Å) [CsCl₁₂ anticuboctahedron]", "Sc1": "6 Cl at 2.50 Å [ScCl₆ octahedron]", "Sc2": "1 C at 2.37 Å and 5 Cl at 2.48 to 2.61 Å [ScCCl₅ octahedron, angles 85 to 94°]", "C": "6 Sc at 2.37 Å", "Cl1": "2 Sc at 2.50 and 2.61 Å (135° apart) and 1 Cs at 3.67 Å", "Cl2": "2 Sc at 2.48 and 2.49 Å (84° apart) and 1 Cs at 3.57 Å", "Cl3": "2 Sc at 2.50 and 2.52 Å (85° apart) and 2 Cs at 3.57 and 3.59 Å"}, "shortest_distances_of_other_pairs_Å": {"Sc–Sc": 3.33}, "lowest_mixture_of_other_formulas": [{"formula": "ScCl3", "space_group": "R-3", "share_of_atoms": 0.381, "formation_energy_eV_per_atom": -2.51, "structure_is_from": "the Materials Project"}, {"formula": "Cs3Sc2Cl9", "space_group": "R-3c", "share_of_atoms": 0.333, "formation_energy_eV_per_atom": -2.547, "structure_is_from": "the Materials Project"}, {"formula": "Sc7C2Cl10", "space_group": "C2/m", "share_of_atoms": 0.226, "formation_energy_eV_per_atom": -2.121, "structure_is_from": "the Materials Project"}, {"formula": "Sc2CCl2", "space_group": "R-3m", "share_of_atoms": 0.059, "formation_energy_eV_per_atom": -1.878, "structure_is_by_analogy": true}], "energy_above_that_mixture_meV_per_atom": -10}, "structure": {"cell": {"a": 9.481, "c": 26.078}, "sites": [["Cs", "6c", 0, 0, 0.277], ["Sc", "3a", 0, 0, 0], ["Sc", "18f", 0.0547, 0.2277, 0.5517], ["C", "3b", 0, 0, 0.5], ["Cl", "18f", 0.0324, 0.2304, 0.9447], ["Cl", "18f", 0.0439, 0.2463, 0.1679], ["Cl", "18f", 0.0553, 0.2358, 0.3897]], "relaxed_in": "r²SCAN+rVV10", "before_relaxation": {"source": "a guess, made by putting other elements into another crystal's structure, and relaxing or resizing it with learned potentials", "space_group": "R-3", "cell": {"a": 9.645, "c": 26.166}, "sites": [["Cs", "6c", 0, 0, 0.2745], ["Sc", "3a", 0, 0, 0], ["Sc", "18f", 0.0576, 0.2266, 0.5526], ["C", "3b", 0, 0, 0.5], ["Cl", "18f", 0.0244, 0.2252, 0.9448], ["Cl", "18f", 0.043, 0.2544, 0.1678], ["Cl", "18f", 0.0581, 0.2344, 0.3894]]}}, "notes_on_the_results": {"notes": ["Through its 6 Cl, Sc1 shares corners with 6 Sc (Sc–Cl–Sc 135°). Through its 1 C and 5 Cl, Sc2 shares edges with 4 Sc, and corners with 2 Sc (Sc–Cl/C–Sc 135 to 180°). That count leaves out Cs.", "The formation energy is relative to bcc Cs, hcp Sc (ferromagnetic in r²SCAN+rVV10, unlike the real metal; the moments lower that metal by about 40 meV per Sc atom), graphite and Cl₂ molecules.", "The relaxed crystal is itself among the listed phases, one built by analogy with a form of Cs₂Lu₇CCl₁₈.", "The magnetic order is undecided, since a rougher run with opposed spins, which are slight within the atomic spheres, ended near or below parallel spins and wasn't followed up.", "Its Fermi level lies less than 0.1 eV above a gap of about 2.6 eV, with 1 electron between them for every 28 atoms. A functional without exact exchange, or a high symmetry, can spread out a carrier that the real crystal traps."]}, "run_times": {"relaxation_and_ground_state": ["The learned potential PET-MAD, first guess at the structure, which DFT may not use (28 atoms): 17 s on 4 vCPUs (AMD EPYC).", "r²SCAN+rVV10 single point, 14 runs: from 8 s (28 atoms, 3×3×3 k-mesh, spin-polarised, light settings) to 2.8 min (56 atoms, 32 k-points, spin-polarised, light settings) on 16 vCPUs (Intel Xeon), summing to 9.5 min.", "r²SCAN+rVV10 relaxation (28 atoms, 4×4×4 k-mesh, spin-polarised, 6 steps): 77 s on 16 vCPUs (Intel Xeon).", "r²SCAN+rVV10 single point with band energies, 2 runs (28 atoms, 162 k-points, spin-polarised): 57 s (bands at 26 k-points) and 1.7 min (bands at 80 k-points) on 16 vCPUs (Intel Xeon).", "Together these used 3.6 vCPU-hours."]}}